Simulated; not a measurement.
{"material": "amorphous SiO₂/largely crystalline HfO₂ with an oxide layer of 75% Ca and 25% Sc", "family": "dipole layers between amorphous silica and largely crystalline hafnia", "design": {"dopant": "Ca", "codopant": "Sc", "share": 25}, "added_cations_1e14_per_cm2": {"Ca": 5.44, "Sc": 1.81}, "method": "Learned potentials made this structure. NEP89 quenched the two films, and PET-MAD relaxed them, and then, with every mass set to 25 u, melted the middle of the stack at 5000 K, held it at 3200 K for 4.5 ps, cooled it to 1400 K in 9 ps and then to 100 K, and relaxed it. r²SCAN at 500 eV (PAW, Γ point, dipole correction) then relaxed it for up to 12 steps, towards 0.12 eV/Å. Atoms tagged 0 stayed where the potentials put them, and those tagged 2 moved as one body. The undoped stacks' and crystalline oxides' values were calculated beforehand in the DFT code, with the same PAW files. A threshold shift is the vacuum step of a blank, which is the same stack with a layer of HfO₂, less this stack's.", "check_against_measurements": "This method missed its check: for six elements, differences between mean shifts were 0.32 V off, where 0.25 was allowed and predicting no change gives 0.44. That supports a large change's direction, and not its size. The other quantities are unchecked. No measured shift was compared for Ca. Measured with Sc alone, in other stacks: −0.05 V for a whole film of its oxide, with fixed charge taken out (Adachi et al., ECS Transactions 11(4), 157, 2007).", "limits": "There is no silicon channel, gate metal or fixed charge, and the layer was put at the interface by hand. The potentials have no explicit long-range electrostatics. PET-MAD's energies favour large dipoles more than r²SCAN's do, so it probably exaggerates differences between layers. The slab's free faces can set its gap. The melt's height is fixed by an assumed volume for each oxide, which the added thickness mostly repeats.", "note": "This is one small glass. Its step scatters from glass to glass by 0.6 to 1.2 V, depending on the layer, so only the mean of many is a prediction. A state's shares are as the DFT code divides it among the atoms, and another division would give other shares.", "zero_of_the_shifts": "The blank only adds HfO₂ to HfO₂, which should shift nothing, yet its vacuum step lies 0.26 ± 0.05 V from that of the stack with no layer, for an unknown cause. So the zero of these shifts is unsure by about that much, and those from the blank were mostly more negative than the measured ones.", "threshold_shift_of_all_cells_V": {"mean": -0.64, "standard_error": 0.078, "cells": 128, "mean_from_the_stack_with_no_layer": -0.376}, "r2SCAN": {"vacuum_step_hafnia_less_silica_eV": -0.215, "slab_gap_eV": 3.762, "highest_filled_state_shares": {"O": 0.95, "Si": 0.0, "Hf": 0.05, "Sc": 0.0, "Ca": 0.0}, "lowest_empty_state_shares": {"O": 0.43, "Si": 0.0, "Hf": 0.56, "Sc": 0.0, "Ca": 0.0}, "threshold_shift_V": -1.475, "largest_force_left_eV_per_angstrom": 0.096, "dopants": {"Ca": {"effective_coordination_number": 5.03, "oxygen_bond_angstrom": 2.378, "share_of_its_oxygens_on_Si": 0.64, "share_of_its_oxygens_on_Hf": 0.36}, "Sc": {"effective_coordination_number": 4.67, "oxygen_bond_angstrom": 2.027, "share_of_its_oxygens_on_Si": 0.6, "share_of_its_oxygens_on_Hf": 0.4}}, "Si_O_Si_bridges": 43, "oxygens_on_one_Si": 10, "O_O_bonds": 0}, "structure_from_the_learned_potentials": {"cell_angstrom": [10.5, 10.5, 29.0], "elements": "O O O O O O O O O Si O O Si Si O Si Si Si O O O O O O O Si O O O O O Si O O O O O O O O O O Si Si Si O Si O O O Si O O O Si Si O O Si Si Si O Si O Si Si O O Si O Si Si O Hf O O O O O O O Hf Hf O O O Hf Hf O Hf O O O Hf Hf O Hf O O O Hf O O O O O O Hf O O O O Hf O O Hf O Hf Hf O O O O Hf O Hf O O O O O Hf O Hf Hf O Hf Hf O Hf O Hf O O Sc O Ca O Ca Ca O O Ca O O O Ca Ca O Sc O", "tags": "10010001001010111010110111011000110111100011001000000010111011111011000022212112122111212112221111111212121121222111112212211211122222122122212211111111111111111", "positions_angstrom": [[3.66, 6.963, 12.582], [7.977, 2.748, 7.124], [0.426, 9.484, 7.706], [2.059, 0.687, 13.126], [2.584, 2.646, 5.996], [4.185, 0.449, 6.458], [9.515, 9.741, 5.52], [1.661, 5.752, 10.102], [2.039, 4.202, 8.023], [7.746, 1.691, 8.32], [7.861, 9.441, 12.401], [6.371, 1.012, 7.863], [2.613, 1.082, 9.719], [0.568, 9.525, 6.08], [5.2, 5.472, 13.856], [5.275, 5.09, 9.955], [3.274, 8.346, 11.836], [9.56, 9.828, 8.494], [3.718, 8.398, 10.277], [1.297, 8.131, 5.582], [8.694, 5.819, 10.464], [1.541, 0.165, 10.486], [8.597, 4.931, 5.882], [0.007, 5.076, 12.304], [7.501, 2.184, 9.844], [1.092, 4.41, 13.401], [0.085, 3.268, 6.494], [8.064, 5.699, 13.116], [5.731, 6.163, 11.114], [8.351, 9.051, 7.739], [9.152, 0.88, 8.324], [5.559, 10.349, 7.116], [4.757, 3.877, 10.895], [0.448, 3.117, 14.12], [2.138, 6.81, 7.758], [10.207, 10.236, 12.337], [9.419, 9.327, 10.039], [4.355, 2.358, 12.789], [1.551, 5.301, 14.679], [9.245, 4.48, 8.466], [2.243, 1.184, 8.149], [7.773, 6.522, 7.834], [9.175, 6.012, 12.035], [6.135, 9.427, 12.525], [9.147, 3.828, 6.958], [1.614, 5.299, 5.7], [3.517, 3.183, 11.705], [8.038, 7.598, 5.497], [1.598, 0.23, 5.747], [6.657, 4.666, 9.093], [1.607, 3.85, 6.504], [4.051, 5.562, 9.016], [10.165, 6.702, 6.862], [6.602, 9.758, 5.976], [8.512, 2.085, 11.08], [1.216, 6.734, 6.423], [2.362, 4.084, 12.403], [6.117, 7.838, 13.096], [4.789, 9.563, 9.872], [2.69, 1.112, 6.579], [5.263, 6.509, 12.656], [4.235, 9.474, 12.52], [9.233, 9.124, 11.638], [1.751, 8.707, 12.149], [1.311, 10.289, 12.067], [8.066, 5.465, 9.014], [4.104, 0.534, 9.921], [2.608, 2.532, 10.469], [8.619, 6.443, 6.461], [5.19, 9.317, 8.348], [2.451, 5.576, 8.771], [8.099, 9.102, 6.127], [5.522, 3.957, 21.686], [4.052, 7.458, 23.073], [2.756, 2.211, 23.448], [6.337, 5.84, 19.827], [5.199, 9.207, 23.499], [0.706, 4.903, 17.734], [7.709, 0.788, 17.181], [8.051, 3.959, 21.496], [2.519, 3.179, 17.224], [6.638, 5.707, 21.977], [1.388, 2.211, 21.973], [4.138, 2.479, 19.459], [9.292, 9.718, 15.131], [4.042, 4.995, 19.068], [1.389, 9.209, 21.971], [2.3, 3.907, 19.193], [10.45, 2.207, 23.5], [4.353, 0.205, 19.783], [0.678, 7.961, 16.87], [2.757, 9.212, 23.446], [2.755, 5.714, 23.447], [4.052, 0.458, 23.076], [7.862, 2.81, 16.834], [5.686, 3.147, 17.334], [5.782, 3.902, 19.199], [9.821, 2.637, 16.668], [5.584, 7.28, 17.806], [7.601, 4.673, 17.835], [2.472, 9.036, 17.476], [2.802, 7.459, 21.489], [1.264, 9.192, 19.751], [5.197, 5.707, 23.498], [6.367, 9.441, 19.906], [8.006, 5.71, 23.452], [7.596, 2.824, 15.0], [7.445, 0.417, 19.161], [0.272, 3.96, 21.687], [3.822, 8.926, 19.247], [0.273, 7.46, 21.686], [10.45, 9.209, 23.499], [9.303, 7.459, 23.079], [4.253, 1.013, 15.624], [7.852, 7.926, 16.538], [7.485, 6.626, 18.129], [0.779, 10.411, 17.193], [0.716, 0.438, 19.11], [4.051, 3.957, 23.077], [8.052, 0.459, 21.494], [9.314, 10.265, 18.899], [8.008, 2.211, 23.453], [8.053, 7.458, 21.494], [4.088, 1.922, 17.308], [1.512, 5.609, 19.965], [6.639, 2.21, 21.978], [2.719, 7.068, 18.075], [5.436, 0.48, 18.147], [9.275, 7.306, 18.67], [2.802, 0.46, 21.49], [5.524, 0.46, 21.686], [9.304, 0.458, 23.077], [0.273, 0.459, 21.682], [1.387, 5.711, 21.973], [4.419, 7.011, 19.33], [5.198, 2.208, 23.503], [6.64, 9.209, 21.976], [9.549, 9.217, 16.954], [5.526, 7.458, 21.685], [9.302, 3.958, 23.08], [8.008, 9.212, 23.451], [0.667, 6.685, 18.502], [2.799, 3.96, 21.492], [10.449, 5.71, 23.501], [0.85, 3.705, 16.138], [6.016, 10.39, 13.835], [6.476, 3.668, 13.377], [3.622, 8.759, 15.943], [0.603, 3.942, 10.23], [3.366, 6.609, 15.12], [7.88, 2.097, 12.481], [6.057, 9.601, 10.864], [9.36, 1.376, 14.258], [9.596, 7.608, 12.142], [10.02, 2.156, 10.799], [1.244, 2.279, 19.836], [5.819, 9.75, 16.152], [8.218, 7.824, 14.269], [6.856, 2.232, 19.82], [3.999, 0.651, 13.731], [2.844, 0.51, 18.359]]}, "structure_after_r2SCAN": {"cell_angstrom": [10.5, 10.5, 29.0], "elements": "O O O O O O O O O Si O O Si Si O Si Si Si O O O O O O O Si O O O O O Si O O O O O O O O O O Si Si Si O Si O O O Si O O O Si Si O O Si Si Si O Si O Si Si O O Si O Si Si O Hf O O O O O O O Hf Hf O O O Hf Hf O Hf O O O Hf Hf O Hf O O O Hf O O O O O O Hf O O O O Hf O O Hf O Hf Hf O O O O Hf O Hf O O O O O Hf O Hf Hf O Hf Hf O Hf O Hf O O Sc O Ca O Ca Ca O O Ca O O O Ca Ca O Sc O", "tags": "10010001001010111010110111011000110111100011001000000010111011111011000022212112122111212112221111111212121121222111112212211211122222122122212211111111111111111", "positions_angstrom": [[3.541, 6.853, 12.46], [7.977, 2.748, 7.124], [0.426, 9.484, 7.706], [2.006, 0.656, 13.001], [2.584, 2.646, 5.996], [4.185, 0.449, 6.458], [9.515, 9.741, 5.52], [1.658, 5.759, 10.098], [2.039, 4.202, 8.023], [7.746, 1.691, 8.32], [7.764, 9.337, 12.372], [6.371, 1.012, 7.863], [2.555, 1.043, 9.72], [0.568, 9.525, 6.08], [5.091, 5.407, 13.873], [5.261, 5.058, 9.956], [3.167, 8.252, 11.762], [9.56, 9.828, 8.494], [3.632, 8.333, 10.2], [1.297, 8.131, 5.582], [8.688, 5.801, 10.463], [1.419, 0.147, 10.407], [8.597, 4.931, 5.882], [0.004, 5.082, 12.312], [7.492, 2.18, 9.838], [1.053, 4.348, 13.404], [0.085, 3.268, 6.494], [8.03, 5.624, 13.091], [5.701, 6.082, 11.157], [8.351, 9.051, 7.739], [9.152, 0.88, 8.324], [5.559, 10.349, 7.116], [4.711, 3.819, 10.844], [0.312, 3.061, 14.039], [2.138, 6.81, 7.758], [10.12, 10.202, 12.323], [9.375, 9.298, 10.03], [4.322, 2.328, 12.764], [1.537, 5.161, 14.714], [9.245, 4.48, 8.466], [2.243, 1.184, 8.149], [7.773, 6.522, 7.834], [9.155, 5.978, 12.038], [6.036, 9.333, 12.495], [9.147, 3.828, 6.958], [1.614, 5.299, 5.7], [3.477, 3.143, 11.684], [8.038, 7.598, 5.497], [1.598, 0.23, 5.747], [6.657, 4.666, 9.093], [1.607, 3.85, 6.504], [4.051, 5.562, 9.016], [10.165, 6.702, 6.862], [6.602, 9.758, 5.976], [8.491, 2.069, 11.086], [1.216, 6.734, 6.423], [2.3, 4.016, 12.378], [5.987, 7.764, 13.105], [4.714, 9.5, 9.858], [2.69, 1.112, 6.579], [5.12, 6.44, 12.67], [4.138, 9.369, 12.456], [9.156, 9.076, 11.633], [1.65, 8.667, 12.034], [1.216, 10.248, 11.99], [8.066, 5.465, 9.014], [4.031, 0.469, 9.951], [2.566, 2.491, 10.457], [8.619, 6.443, 6.461], [5.19, 9.317, 8.348], [2.451, 5.576, 8.771], [8.099, 9.102, 6.127], [5.248, 3.8, 21.554], [3.778, 7.3, 22.941], [2.482, 2.053, 23.316], [6.077, 5.722, 19.696], [4.924, 9.05, 23.367], [0.414, 4.785, 17.627], [7.461, 0.63, 17.08], [7.777, 3.801, 21.364], [2.304, 3.067, 17.126], [6.364, 5.55, 21.845], [1.114, 2.053, 21.842], [3.88, 2.334, 19.347], [9.077, 9.582, 15.057], [3.797, 4.845, 18.953], [1.115, 9.052, 21.839], [2.059, 3.757, 19.102], [10.176, 2.05, 23.368], [4.066, 0.052, 19.665], [0.418, 7.829, 16.781], [2.483, 9.055, 23.314], [2.481, 5.556, 23.315], [3.778, 0.3, 22.944], [7.632, 2.656, 16.773], [5.428, 3.017, 17.224], [5.533, 3.758, 19.087], [9.59, 2.471, 16.555], [5.268, 7.032, 17.603], [7.363, 4.538, 17.735], [2.203, 8.903, 17.355], [2.528, 7.302, 21.357], [0.999, 9.014, 19.589], [4.923, 5.549, 23.367], [6.126, 9.238, 19.763], [7.732, 5.553, 23.321], [7.376, 2.702, 14.946], [7.181, 0.257, 19.069], [-0.002, 3.802, 21.555], [3.564, 8.768, 19.099], [-0.001, 7.302, 21.554], [10.176, 9.052, 23.367], [9.029, 7.301, 22.947], [4.032, 0.842, 15.542], [7.555, 7.852, 16.475], [7.219, 6.481, 18.035], [0.52, 10.284, 17.081], [0.462, 0.296, 18.999], [3.777, 3.799, 22.945], [7.778, 0.302, 21.362], [9.063, 10.143, 18.805], [7.734, 2.054, 23.322], [7.779, 7.3, 21.363], [3.847, 1.778, 17.202], [1.291, 5.476, 19.839], [6.365, 2.052, 21.847], [2.485, 6.888, 17.885], [5.177, 0.343, 18.058], [9.009, 7.158, 18.543], [2.528, 0.302, 21.358], [5.25, 0.302, 21.555], [9.03, 0.3, 22.945], [-0.001, 0.302, 21.551], [1.113, 5.553, 21.841], [4.162, 6.858, 19.198], [4.924, 2.051, 23.371], [6.366, 9.051, 21.844], [9.297, 9.09, 16.884], [5.252, 7.301, 21.554], [9.028, 3.801, 22.948], [7.733, 9.054, 23.32], [0.411, 6.555, 18.407], [2.525, 3.802, 21.36], [10.175, 5.552, 23.369], [0.632, 3.58, 16.072], [5.907, 10.324, 13.775], [6.4, 3.638, 13.303], [3.419, 8.612, 15.892], [0.623, 3.942, 10.284], [3.376, 6.352, 15.545], [7.816, 2.022, 12.462], [5.986, 9.502, 10.836], [9.188, 1.272, 14.282], [9.548, 7.572, 12.143], [9.994, 2.175, 10.802], [0.982, 2.135, 19.714], [5.616, 9.588, 16.087], [8.054, 7.709, 14.232], [6.596, 2.081, 19.694], [3.925, 0.58, 13.636], [2.576, 0.372, 18.246]]}, "run_times": ["melt and quench of 2 cells with the learned potential PET-MAD, 64 runs (161 atoms): 2,062 to 7,058 s each on 4 vCPUs (AMD EPYC, Intel Xeon).", "r²SCAN relaxation, 128 runs (161 atoms): 92 to 856 s each on 16 vCPUs (AMD EPYC, Intel Xeon).", "HSE06 single point, 4 runs (161 atoms): 427 to 442 s each on 16 vCPUs (AMD EPYC)."]}